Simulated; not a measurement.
{"formula": "Nb3V2Mo3", "space_group": "Immm", "property": "relaxed structure and formation energy", "method": {"name": "r²SCAN", "program": "dft", "known_error": "On alloys and other crystals with few anions or none in our tests, it missed measured formation enthalpies by 0.05 eV per atom and volumes by 1.5% on average. Its competing phases and elements may have used any of our builds. Put on one zero, their energies agreed within 0.13 meV per atom in nine of ten, but about one magnetic run in fifty ended in another state."}, "notes": ["A learned potential took the relaxation's first steps, and DFT finished it. No distortion of lower symmetry was looked for, except any that an order of spins or orbitals brings, so the crystal may be unstable against one.", "The hull is built from a list of measured and predicted phases of these elements, in the same method. Most of those were relaxed by a learned potential and then loosely by DFT, which in a few left the potential's cell as it was.", "In our tests the cohesive energies of 22 transition metals missed by 0.4 eV per atom on average, and a compound carries its elements' errors in proportion.", "The states at the Fermi level are averaged over about 0.1 eV.", "A label such as Nb1 counts that element's sites, in the structure's order.", "The formation energy is relative to bcc Nb, bcc V and bcc Mo.", "Our list of phases has no other structure of this formula, so none was compared."], "values": {"formation_energy_eV_per_atom": -0.09, "energy_above_hull_meV_per_atom": 29, "cohesive_energy_eV_per_atom": 5.78, "band_gap_eV": 0.0, "states_at_fermi_level_per_eV_per_atom": 0.78, "unenhanced_sommerfeld_coefficient_mJ_per_K2_per_mol_of_atoms": 1.83, "density_g_per_cm3": 8.74, "volume_Å3_per_atom": 15.88, "magnetic_order": "none", "dimensions_of_bonding": 3, "is_polar": false, "nearest_neighbours_Å": {"V–Mo": 2.56, "Nb–V": 2.72, "Nb–Mo": 2.77}, "neighbours": {"Nb1": "8 Mo (4 at 2.77 and 4 at 2.83 Å) and 6 Nb (2 at 3.18 and 4 at 3.21 Å)", "Nb2": "4 V (2 at 2.72 and 2 at 3.07 Å), 6 Mo at 2.77 Å and 4 Nb (2 at 3.18 and 2 at 3.21 Å)", "V": "4 Mo (2 at 2.56 and 2 at 3.12 Å), 4 Nb (2 at 2.72 and 2 at 3.07 Å) and 6 V (4 at 2.77 and 2 at 3.18 Å)", "Mo1": "8 Nb at 2.77 Å and 6 Mo (2 at 3.18 and 4 at 3.26 Å)", "Mo2": "4 V (2 at 2.56 and 2 at 3.12 Å), 6 Nb (4 at 2.77 and 2 at 2.83 Å) and 4 Mo (2 at 3.18 and 2 at 3.26 Å)"}, "lowest_mixture_of_other_formulas": [{"formula": "NbMo", "space_group": "Pm-3m", "share_of_atoms": 0.5, "formation_energy_eV_per_atom": -0.13, "structure_is_from": "OQMD"}, {"formula": "Nb2V3Mo", "space_group": "R-3m", "share_of_atoms": 0.375, "formation_energy_eV_per_atom": -0.1, "structure_is_from": "Alexandria"}, {"formula": "VMo", "space_group": "Pm-3m", "share_of_atoms": 0.125, "formation_energy_eV_per_atom": -0.13, "structure_is_from": "OQMD"}], "energy_above_that_mixture_meV_per_atom": 29}, "structure": {"cell": {"a": 3.178, "b": 4.534, "c": 17.639}, "sites": [["Nb", "2a", 0, 0, 0], ["Nb", "4j", 0.5, 0, 0.3714], ["V", "4i", 0, 0, 0.246], ["Mo", "2c", 0.5, 0.5, 0], ["Mo", "4j", 0.5, 0, 0.1325]], "relaxed_in": "r²SCAN", "before_relaxation": {"source": "a calculated one from the Alexandria database", "space_group": "Immm", "cell": {"a": 3.197, "b": 4.553, "c": 17.748}, "sites": [["Nb", "2a", 0, 0, 0], ["Nb", "4j", 0.5, 0, 0.3713], ["V", "4i", 0, 0, 0.2464], ["Mo", "2c", 0.5, 0.5, 0], ["Mo", "4j", 0.5, 0, 0.1322]]}}, "notes_on_the_results": {"notes": ["No lower state came from starting with parallel or opposed spins."]}, "run_times": {"relaxation_and_ground_state": ["The learned potential PET-OMat, first guess at the structure, which DFT may not use (8 atoms): 12 s on 4 vCPUs (AMD EPYC).", "r²SCAN single point, 10 runs (8 atoms): from 8 s (336 k-points, light settings) to 29 s (336 k-points, spin-polarised, light settings) on 4 vCPUs (AMD EPYC), summing to 2.7 min.", "r²SCAN single point, 4 runs (16 atoms, spin-polarised, light settings): from 16 s (144 k-points) to 26 s (200 k-points) on 16 vCPUs, summing to 81 s.", "r²SCAN relaxation, 2 runs (8 atoms): 8 s (336 k-points, 6 steps) and 14 s (768 k-points, 5 steps) on 16 vCPUs (AMD EPYC).", "r²SCAN single point with band energies (8 atoms, 400 k-points, bands at 296 k-points): 10 s on 16 vCPUs (AMD EPYC).", "Together these used 42 vCPU-minutes."]}}